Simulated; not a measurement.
{"formula": "TlUBr6", "space_group": "Cc", "property": "orbital make-up of the electronic states", "method": {"name": "r²SCAN+rVV10, with Löwdin's projections of the states", "program": "our DFT code", "known_error": "In our tests on 61 crystals, our DFT code and VASP agreed within 0.05 eV on a centre and 1 point on a share nine times in ten, but another choice of orbitals often changes a share by 10 to 60% of itself, and typically moves a centre by 0.1 eV, or by 0.3 for an early metal's d and 0.7 for a metal's p."}, "notes": ["Our DFT code projects the states on free atoms' orbitals, made orthogonal by Löwdin's method, and our own script averages over energy, so counts and shares are approximate.", "A shell's centre is the mean energy of the middle 80% of its filled states, over all its element's atoms, and its marks are the means around their 10% and 90% points. Its count includes its share of the bonds, so a formally empty shell has one too.", "Energies are from the valence-band top, and states are counted down to −12 eV, or −17 for Tl 6s, Tl 6p, U 6d and Br 4p. A shell may have gaps between its marks, so its centre is a mean and needn't be a level. Weight in a distant band can pull a mark far out, and the centre too.", "In reality the 5f states of U are much changed by spin–orbit coupling and by correlation, which are left out, so their figures are only a rough guide.", "The shares of the highest filled and the lowest empty state are means over any states that are degenerate with them. Those within 0.3 eV can differ, since a flatter band nearby can outweigh that state.", "The rest of the states lies in shells that aren't named, such as most elements' outer s, or in no orbital, as between the atoms. Most metals' empty p shells aren't projected on, so their neighbours' counts and shares take in part of that weight.", "The d shell of U is wide enough to take in part of the neighbours' states, so its weight in the filled states can be too high.", "These states are calculated without spin–orbit coupling, which would split Br 4p and Tl 6p.", "The remaining notes are on the crystal's structure and ground state.", "A partly filled 5f shell has several states in r²SCAN, and a calculation can end in one that is up to 0.1 eV per atom above the lowest, with another gap and another ranking of the magnetic orders.", "The ground state's moments on uranium are the spins alone, without the orbital moments that spin–orbit coupling brings. The real moments on uranium, and their order, may be quite different, or they may vanish.", "r²SCAN puts the filled 5f levels of uranium too high and the empty ones too low, so the real gap may be much wider than r²SCAN's, as it was by 1.5 to 2 eV in our tests of three dioxides.", "With spin–orbit coupling a gap in r²SCAN+rVV10 is usually too narrow, so it needn't be nearer the real one than the gap without.", "r²SCAN+rVV10 can choose the wrong magnetic order, or give one to a crystal that really has none."], "caution": "The crystal's structure or ground state is in some doubt; see the notes after the results.", "values": {"filled_shells": {"Tl 6s": {"electrons_per_atom": 2.0, "centre_eV": -3.38, "lower_mark_eV": -4.5, "upper_mark_eV": -0.6}, "Tl 6p": {"electrons_per_atom": 0.7, "centre_eV": null, "lower_mark_eV": null, "upper_mark_eV": -1.4}, "U 6d": {"electrons_per_atom": 2.5, "centre_eV": null, "lower_mark_eV": null, "upper_mark_eV": -1.7}, "U 5f": {"electrons_per_atom": 2.8, "centre_eV": -0.87, "lower_mark_eV": -1.8, "upper_mark_eV": 0.0}, "Br 4p": {"electrons_per_atom": 5.2, "centre_eV": -1.71, "lower_mark_eV": -3.0, "upper_mark_eV": -0.7}}, "shares_within_0.3_eV_of_the_valence_band_top_percent": {"U 5f": 99, "Br 4p": 1}, "shares_within_0.3_eV_of_the_conduction_band_bottom_percent": {"U 5f": 73, "Br 4p": 25, "the rest": 2}, "shares_of_the_highest_filled_state_percent": {"U 5f": 98, "Br 4p": 1, "Tl 6s": 1}, "shares_of_the_lowest_empty_state_percent": {"U 5f": 77, "Br 4p": 21, "the rest": 2}}, "structure": {"cell": {"a": 7.482, "b": 12.94, "c": 12.617, "beta": 102.5}, "sites": [["Tl", "4a", 0, 0.0947, 0], ["U", "4a", 0.0284, 0.4269, 0.0876], ["Br", "4a", 0.0525, 0.4029, 0.4694], ["Br", "4a", 0.1984, 0.3174, 0.9566], ["Br", "4a", 0.2048, 0.1211, 0.4572], ["Br", "4a", 0.3576, 0.4688, 0.2181], ["Br", "4a", 0.3538, 0.0453, 0.2061], ["Br", "4a", 0.4878, 0.242, 0.703]], "relaxed_in": "r²SCAN+rVV10", "starting_structure": "a guess, made by putting other elements into another crystal's structure, and relaxing or resizing it with learned potentials"}, "ground_state": {"method": "r²SCAN+rVV10", "program": "our DFT code", "energy_above_hull_meV_per_atom": 0, "magnetic_order": "antiferromagnetic", "kind_of_order_is_decided_in_this_method": false}, "notes_on_the_results": {"notes": ["Part of Tl 6p lies far down, among the s bands, which pull its lower mark down to −13.9 eV, and can pull its centre too, which comes out at −4.09 eV, so neither is given as a value.", "Part of U 6d lies far down, among the s bands, which pull its lower mark down to −14.1 eV, and can pull its centre too, which comes out at −4.33 eV, so neither is given as a value.", "The remaining notes are on the crystal's structure and ground state.", "The crystal's relaxation moved far from the starting structure.", "The crystal's strongest bonds, judged by their lengths, formed layers before its relaxation, and now form a three-dimensional network.", "The magnetic order is undecided, since the lowest states are too close to rank with confidence."]}, "run_times": {"this_property": ["Our DFT code, r²SCAN+rVV10 single point with density of states (16 atoms, 48 k-points, 405-point k-mesh for the density of states, spin-polarised): 13 min on 16 vCPUs (Intel Xeon)."]}}